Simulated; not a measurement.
{"formula": "Mg4Ni5Bi4", "space_group": "R3m", "property": "electric field gradients and quadrupole couplings", "method": {"name": "r²SCAN", "program": "dft", "known_error": "In our tests on 74 crystals, 83 quadrupole couplings of various elements lay typically 10% from the measured ones, and within 25% four times in five, though small ones can be far off."}, "notes": ["Spin–orbit coupling is left out, which can move the gradients at and beside Bi. In our tests it moved some heavy elements' by next to nothing, and Bi's in Bi₂Se₃ by over half."], "caution": "Some of these results are doubtful; see the notes after them.", "values": {"sites": null}, "structure": {"cell": {"a": 4.411, "c": 42.932}, "sites": [["Mg", "3a", 0, 0, 0], ["Mg", "3a", 0, 0, 0.2458], ["Mg", "3a", 0, 0, 0.4971], ["Mg", "3a", 0, 0, 0.7479], ["Ni", "3a", 0, 0, 0.0607], ["Ni", "3a", 0, 0, 0.3095], ["Ni", "3a", 0, 0, 0.5624], ["Ni", "3a", 0, 0, 0.8099], ["Ni", "3a", 0, 0, 0.9343], ["Bi", "3a", 0, 0, 0.123], ["Bi", "3a", 0, 0, 0.3733], ["Bi", "3a", 0, 0, 0.6245], ["Bi", "3a", 0, 0, 0.8715]], "relaxed_in": "r²SCAN", "starting_structure": "a calculated one from the Open Quantum Materials Database"}, "ground_state": {"method": "r²SCAN", "program": "dft", "energy_above_hull_meV_per_atom": 54, "magnetic_order": "none"}, "notes_on_the_results": {"notes": ["The gradients are for atoms at rest. Vzz is the tensor's principal value of largest size, in 10²¹ V/m², and η its asymmetry. C_Q is the size of eQVzz/h, for ²⁰⁹Bi, which has spin 9/2 and Q = −422 mb (arXiv:2503.19488). A site's number counts its element's sites in the structure's order. None is given as a value, since a gradient at Bi didn't settle.", "At Bi1, Vzz = −3.31 along c (towards a neighbouring Ni) and η = 0, so ²⁰⁹Bi has C_Q = 33.7 MHz and its highest NQR line at 5.62 MHz.", "At Bi2, Vzz = +13.3 along c (towards a neighbouring Ni) and η = 0, so ²⁰⁹Bi has C_Q = 135 MHz and its highest NQR line at 22.6 MHz.", "The gradient at Bi3 didn't settle, since its Vzz of about −0.65 changes by 0.23 on a coarser mesh of k-points.", "At Bi4, Vzz = −10.2 along c (towards a neighbouring Ni) and η = 0, so ²⁰⁹Bi has C_Q = 104 MHz and its highest NQR line at 17.3 MHz.", "By Löwdin's projections, Bi1's p orbital along the axis of Vzz holds 1.40 electrons, and the two across it 1.38 each on average; Bi2's p orbital along the axis of Vzz holds 1.35 electrons, and the two across it 1.41 each on average; Bi4's p orbital along the axis of Vzz holds 1.37 electrons, and the two across it 1.37 each on average. These counts move charge from anions to cations, so they compare only between sites with like neighbours, and to about 0.03 electron. In our tests an imbalance of under 0.2 electron followed the gradient poorly.", "Vzz at other sites: Mg1 −1.21, Mg2 +1.35, Mg3 +0.27, Mg4 +0.04, Ni1 −0.04, Ni2 −1.73, Ni3 +1.78, Ni4 +1.18, Ni5 +0.61. Vzz at Ni1 is unsure, since it changes much with the k-points.", "At another element's site that isn't called unsure, a coarser mesh of k-points may change the gradient by up to a quarter, or by 0.04 × 10²¹ V/m² where it is small."]}, "run_times": {"this_property": ["r²SCAN single point with electric field gradients (13 atoms, 968 k-points, 800 eV cutoff): 92 s on 16 vCPUs (Intel Xeon).", "r²SCAN single point with electric field gradients (13 atoms, 432 k-points, 800 eV cutoff): 2.9 min on 4 vCPUs (Intel Xeon).", "r²SCAN single point (13 atoms, 432 k-points): 1.7 min on 4 vCPUs (Intel Xeon).", "Together these used 43 vCPU-minutes."]}}